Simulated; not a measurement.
{"formula": "Zr2Ni6Zn", "space_group": "C2/m", "property": "optical response and colour of a metal", "method": {"name": "r²SCAN", "program": "dft", "known_error": "In our tests on 21 metals, its reflectance near 633 nm missed the measured one by 4 percentage points in the median, but by 19 to 28 in copper, TiN and AuAl₂, and in an earlier test by 38 in VN."}, "notes": ["The spectrum is that of independent particles, without local fields or spin–orbit coupling. The free electrons' damping isn't calculated, but taken as 0.1 eV. The transitions between bands are smeared by 0.1 eV, and their lifetimes, which would smooth peaks and dips, are left out.", "A reflectance is a flat surface's at normal incidence, and the colour is that of its mirror reflection in daylight. They and ε are means over polarisations. The film is free-standing and has that mean ε, and the sunlight is AM1.5G. The sphere is far smaller than the wavelength, and a value for a range is a mean over photon energy.", "The lowest plasmon is taken as the first energy at which ε₁ rises through zero with an ε₂ under 2, or under 5 if that zero is sharp. The strongest peak of energy loss can lie far higher. Over 8 eV ε₁ often grazes zero, so the plasmon can be many eV wide, and another zero could have counted. Its energy hasn't been tested against measurement."], "structure": {"cell": {"a": 4.739, "b": 8.129, "c": 6.296, "beta": 105.62}, "sites": [["Zr", "4i", 0.3913, 0, 0.7213], ["Ni", "4e", 0.25, 0.25, 0], ["Ni", "8j", 0.1206, 0.1692, 0.3451], ["Zn", "2a", 0, 0, 0]], "relaxed_in": "r²SCAN", "starting_structure": "a calculated one, made by putting other elements into a structure from the Materials Project or the Crystallography Open Database and relaxing it with the learned potential PET-OMat"}, "values": {"unscreened_plasma_energy_of_free_electrons_eV": 2.85, "least_unscreened_plasma_energy_over_polarisations_eV": 2.53, "polarisation_of_plasmon_and_onset": "in the direction in which the crystal conducts best", "lowest_plasmon_eV": 15.29, "interband_onset_eV": null, "reflectance_percent": {"450 nm": 55, "550 nm": 55, "633 nm": 61, "650 nm": 62}, "permittivity_at_633_nm": {"ε1": -5.9, "ε2": 20}, "interband_ε2": {"0.5 eV": 113, "0.75 eV": 65, "1 eV": 53, "1.25 eV": 45, "1.5 eV": 34, "2 eV": 20, "3 eV": 17, "5 eV": 8.1}, "plasmonic_quality_−ε1/ε2_at_633_nm": 0.29, "colour_CIELAB": {"L*": 80, "a*": 4, "b*": 1, "C*": 4}, "sunlight_absorbed_by_an_opaque_piece_percent": 36, "daylight_through_a_10_nm_film_percent": 23, "width_of_hyperbolic_range_eV": 0.0, "absorption_of_a_small_sphere_in_water_um2_per_um3": {"400 to 700 nm": 14, "700 to 1350 nm": 3.7}, "mean_interband_ε2_from_800_to_2500_nm": 57}, "ground_state": {"method": "r²SCAN", "program": "dft", "energy_above_hull_meV_per_atom": 30, "magnetic_order": "none"}, "notes_on_the_results": {"notes": ["The free electrons' plasma energy is 2.85 eV (3.3 at 46° from c, 2.7 along b and 2.5 at 31° from a). The plasmon is given for light polarised in the direction in which the crystal conducts best. That polarisation's ε₁ first rises through zero at 8.00 eV, but with an ε₂ of 3.1 that is too damped to count as a plasmon. With such a loss a zero counts only if its width is under a fifth of its energy, and this one's width is more than that energy. The lowest zero that is sharp, or has little loss, is the plasmon at 15.29 eV.", "For light polarised in the direction in which the crystal conducts best, the ε₂ of the transitions between bands is already over 1 at 0.3 eV, the lowest energy that is looked at, so no onset is given. A clear window, in which it stays under 1 just above the plasmon, is looked for only where the plasmon lies under 5 eV.", "At 633 nm, depending on the polarisation, the reflectance runs from 58 to 63%, a contrast of 5 points.", "The absorption of a small sphere of it in water has no strong, clear peak between 0.5 and 5 eV, but rises to 66 μm² per μm³ by 5 eV. The sphere's plasmon needs ε₁ near −3.5 and a small ε₂.", "From 2.23 eV to 2.67 eV, ε₁ is negative for one polarisation and positive for another, and that is the widest of several such stretches. But to count as hyperbolic it has to be larger in size than ε₂ in both, and no such range is 0.05 eV wide. Within that stretch it comes nearest at 2.52 eV, where ε is −4.8 + 17i at 7° from c and 1.5 + 22i along b."]}, "run_times": {"this_property": ["r²SCAN single point with independent-particle optics (9 atoms, 567 k-points, 151 bands, k·p interpolation between the k-points): 3.3 min on 4 vCPUs (AMD EPYC)."]}}